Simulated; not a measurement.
{"formula": "CsSc(HPO4)2", "space_group": "P2_1/c", "property": "elastic stiffness", "method": {"name": "r²SCAN, from the stresses under strains of about 1% with the atoms relaxed, at 0 K", "program": "dft", "known_error": "In our tests of r²SCAN on semiconductors and insulators without moments, the bulk modulus was typically 6% from the measured one (167 crystals), and the shear modulus 4%, mostly too high (57)."}, "notes": ["The constants are the independent ones, in Voigt's notation, with x along a and y in the plane of a and b.", "The first three moduli are a polycrystal's, as Hill's means of Reuss's and Voigt's bounds, and they give the sound speeds and the Debye temperature. The hydrostatic bulk modulus is a single crystal's, in the limit of zero pressure. The minimum conductivity is Cahill's estimate of what vibrations alone would carry in the same solid fully disordered, at high temperature, and isn't the crystal's.", "An elastically stable crystal can still have unstable vibrations.", "The remaining notes are on the crystal's structure and ground state.", "The gap in r²SCAN is typically 20 to 30% too narrow, by our tests."], "structure": {"cell": {"a": 5.375, "b": 9.2, "c": 14.684, "beta": 94.25}, "sites": [["Cs", "4e", 0.2355, 0.0032, 0.3899], ["Sc", "4e", 0.2503, 0.0362, 0.8487], ["H", "4e", 0.2403, 0.7061, 0.5449], ["H", "4e", 0.3326, 0.1979, 0.6714], ["P", "4e", 0.2191, 0.1522, 0.0611], ["P", "4e", 0.2714, 0.7453, 0.191], ["O", "4e", 0.0501, 0.6152, 0.4201], ["O", "4e", 0.064, 0.6489, 0.7091], ["O", "4e", 0.2378, 0.5966, 0.2331], ["O", "4e", 0.2438, 0.1758, 0.9599], ["O", "4e", 0.2595, 0.7084, 0.0839], ["O", "4e", 0.2803, 0.1915, 0.6053], ["O", "4e", 0.4063, 0.0443, 0.1036], ["O", "4e", 0.4694, 0.193, 0.7805]], "relaxed_in": "r²SCAN", "starting_structure": "a measured one from the Crystallography Open Database"}, "values": {"bulk_modulus_GPa": 46.6, "shear_modulus_GPa": 28.6, "young_modulus_GPa": 71.3, "poisson_ratio": 0.24, "elastically_stable": true, "elastic_constants_GPa": {"C11": 105, "C12": 32.6, "C13": 24.9, "C22": 70.7, "C23": 31.4, "C33": 71.9, "C44": 33.1, "C55": 25.2, "C66": 39.0, "C15": -4.4, "C25": -7.5, "C35": 3.4, "C46": -1.2}, "density_g_per_cm3": 3.39, "hydrostatic_bulk_modulus_GPa": 45.9, "bulk_modulus_bounds_GPa": [45.9, 47.2], "shear_modulus_bounds_GPa": [27.2, 30.0], "universal_anisotropy_index": 0.54, "bulk_over_shear_modulus": 1.63, "young_moduli_along_x_y_z_GPa": [87.5, 49.7, 54.8], "linear_compressibilities_along_x_y_z_per_TPa": [5.06, 8.31, 8.42], "longitudinal_sound_speed_km_per_s": 5.0, "transverse_sound_speed_km_per_s": 2.91, "mean_sound_speed_km_per_s": 3.22, "debye_temperature_K": 409, "minimum_lattice_thermal_conductivity_W_per_m_K": 1.1}, "ground_state": {"method": "r²SCAN", "program": "dft", "energy_above_hull_meV_per_atom": 0, "magnetic_order": "none"}, "run_times": {"this_property": ["r²SCAN relaxation in a fixed cell for the elastic constants, 9 runs (56 atoms, 30 k-points): from 16 s (3 steps) to 1.8 min (7 steps) on 16 vCPUs, summing to 7.5 min."]}}